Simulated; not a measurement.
{"formula": "ScZnIn2", "space_group": "Ama2", "property": "orbital make-up of the electronic states", "method": {"name": "r²SCAN, with Löwdin's projections of the states", "program": "our DFT code", "known_error": "In our tests on 61 crystals, our DFT code and VASP agreed within 0.05 eV on a centre and 1 point on a share nine times in ten, but another choice of orbitals often changes a share by 10 to 60% of itself, and typically moves a centre by 0.1 eV, or by 0.3 for an early metal's d and 0.7 for a metal's p."}, "notes": ["Our DFT code projects the states on free atoms' orbitals, made orthogonal by Löwdin's method, and our own script averages over energy, so counts and shares are approximate.", "A shell's centre is the mean energy of the middle 80% of its filled states, over all its element's atoms, and its marks are the means around their 10% and 90% points. Its count includes its share of the bonds, so a formally empty shell has one too.", "In our tests against measurement (in arXiv:1505.05245 and arXiv:2007.11150), r²SCAN put the d states of Zn and Cd 1.6 to 3.2 eV too high.", "Energies are from the Fermi level, and states are counted down to −17 eV. A shell may have gaps between its marks, so its centre is a mean and needn't be a level. Weight in a distant band can pull a mark far out, and the centre too.", "Densities of states are of both spins, and are converged to about 5%, except beside narrow peaks and in dips. Those at the Fermi level are averaged over about 0.1 eV, so beside a steep edge they take in its tail.", "The rest of the states lies in shells that aren't named, such as most elements' outer s, or in no orbital, as between the atoms. Most metals' empty p shells aren't projected on, so their neighbours' counts and shares take in part of that weight.", "The d shell of Sc is wide enough to take in part of the neighbours' states, so its weight in the filled states and at the Fermi level can be too high.", "These states are calculated without spin–orbit coupling, which would split In 5p."], "structure": {"cell": {"a": 5.043, "b": 10.725, "c": 6.083}, "sites": [["Sc", "4b", 0.25, 0.1673, 0], ["Zn", "4b", 0.25, 0.4231, 0.2536], ["In", "4b", 0.25, 0.1584, 0.5131], ["In", "4b", 0.25, 0.4151, 0.7466]], "relaxed_in": "r²SCAN", "starting_structure": "a calculated one from the Open Quantum Materials Database"}, "values": {"filled_shells": {"Sc 3d": {"electrons_per_atom": 2.1, "centre_eV": -1.72, "lower_mark_eV": -5.2, "upper_mark_eV": -0.3}, "Zn 3d": {"electrons_per_atom": 10.0, "centre_eV": -7.48, "lower_mark_eV": -7.7, "upper_mark_eV": -7.3}, "In 5s": {"electrons_per_atom": 1.2, "centre_eV": -5.86, "lower_mark_eV": -9.1, "upper_mark_eV": -1.9}, "In 5p": {"electrons_per_atom": 2.4, "centre_eV": -3.42, "lower_mark_eV": -7.6, "upper_mark_eV": -0.8}}, "states_at_the_fermi_level_per_eV_per_atom": 0.31, "mean_states_per_eV_per_atom_in_ranges_from_the_fermi_level": {"−1.5 to 0 eV": 0.47, "−0.3 to 0 eV": 0.31, "0 to 0.3 eV": 0.39, "0 to 1.5 eV": 0.6}, "shares_at_the_fermi_level_percent": {"Sc 3d": 51, "In 5p": 30, "In 5s": 5, "Zn 3d": 1, "the rest": 14}, "states_at_the_fermi_level_per_eV_per_atom_of_its_element": {"Sc 3d": 0.64, "Zn 3d": 0.006, "In 5s": 0.033, "In 5p": 0.19}}, "ground_state": {"method": "r²SCAN", "program": "our DFT code", "energy_above_hull_meV_per_atom": 86, "magnetic_order": "none"}, "notes_on_the_results": {"notes": ["Within 1.5 eV of the Fermi level the density of states, per eV and atom and averaged over about 0.1 eV, is highest (0.91) at the upper end of that range. Within 1.5 eV of the Fermi level it is lowest (0.30) at −0.10 eV.", "The remaining notes are on the crystal's structure and ground state.", "The crystal lies 86 meV per atom above another structure of this formula, one from Alexandria in space group P4/mmm."]}, "run_times": {"this_property": ["Our DFT code, r²SCAN single point with density of states (8 atoms, 7×7×7 k-mesh, 13×13×13 k-mesh for the density of states): 55 s on 16 vCPUs (Intel Xeon)."]}}